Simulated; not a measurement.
{"formula": "BaMg3(CO3)4", "space_group": "R32", "property": "point defect", "of": {"defect": "Ba on Mg's site"}, "method": {"name": "HSE06 supercell at one k-point, with the atoms held where r²SCAN left them after a search in PBEsol, and corrected for its size", "program": "VASP 6.6.1, with our DFT code for the band gap and the permittivities, and pydefect 0.10.1 for the correction", "known_error": "This sort of defect wasn't checked systematically, but donors' levels deeper than 0.1 eV were 0.3 eV from measured ones on average, and anion vacancies' 0.5 eV; it binds localised holes less deeply than our study in r²SCAN, by up to 2 eV in the widest gaps."}, "notes": ["Charges from +2 to −2 were calculated, in a supercell of 80 atoms whose images lie 9.6 Å apart. There, at one mean-value k-point, away from Γ, VASP relaxed 19 defect structures with PBEsol, and then, with r²SCAN, the best at each charge that the defect held. A relaxation stops, often at its first step in the second functional, once it is predicted to gain under 4 meV more in the first or 8 meV in the second, and that gain is counted. One that runs out of steps may have up to 50 meV left. The size correction (after Kumagai and Oba) uses a static permittivity of 8 to 20 by axis.", "An electron that might trap itself beside it wasn't sought.", "The remaining notes are on the crystal's structure and ground state.", "The gap in r²SCAN is typically 20 to 30% too narrow, by our tests."], "caution": "Some of these results are doubtful; see the notes after them.", "values": {"stable_charges": null, "transition_levels": null}, "structure": {"cell": {"a": 9.638, "c": 8.128}, "sites": [["Ba", "3a", 0, 0, 0], ["Mg", "9d", 0.5488, 0, 0], ["C", "3b", 0, 0, 0.5], ["C", "9e", 0.4496, 0, 0.5], ["O", "9e", 0.5854, 0, 0.5], ["O", "9e", 0.8659, 0, 0.5], ["O", "18f", 0.0121, 0.2164, 0.2007]], "relaxed_in": "r²SCAN", "starting_structure": "a calculated one from the Alexandria database"}, "ground_state": {"method": "r²SCAN", "program": "our DFT code", "energy_above_hull_meV_per_atom": 36, "magnetic_order": "none"}, "notes_on_the_results": {"notes": ["VASP then ran HSE06 on four of the defect's structures and on the perfect cell, with the atoms held. Those are the states that were stable in r²SCAN or might become so, and the hybrid hasn't tested any other charge. The valence-band top is the perfect cell's highest level, moved by r²SCAN's step from its k-point to the true top, and the gap of 6.8 eV is HSE06's by our DFT code.", "Its levels in HSE06 aren't settled, since the study in r²SCAN, with self-interaction taken out, traps a hole on it, and the hybrid binds it less than that study does, and by under 0.6 eV if at all, on a structure from that study.", "Counting from the valence-band top, the study from r²SCAN's energies, in the same gap, has (+1/0) at 1.36 eV; (0/−1) at 5.55 eV; (−1/−2) at 5.95 eV. That study's energy at a charge of +1 isn't plain r²SCAN's, whose self-interaction tends to spread a carrier. The trapped hole's energy is taken from its orbital, as calculated in the same structure without that carrier. Not all of that study's levels are settled.", "These further numbers aren't settled. By HSE06's own states, at +1, 0, −1 and −2, (+1/0) lies 0.32 eV above the valence-band top, (0/−1) lies 1.08 eV below the conduction-band bottom and (−1/−2) lies 0.80 eV below the conduction-band bottom."]}, "run_times": {"this_property": ["Our DFT code, r²SCAN single point (20 atoms, 54 k-points): 11 s on 4 vCPUs (AMD EPYC).", "Our DFT code, HSE06 single point with band energies (20 atoms, 3×3×3 k-mesh, bands at 4 k-points): 45 s on 16 vCPUs (AMD EPYC).", "Our DFT code, r²SCAN single point with band energies (20 atoms, 100 k-points, bands at 4 k-points): 13 s on 4 vCPUs (AMD EPYC).", "Our DFT code, r²SCAN DFPT Γ-point phonons, permittivity and Born charges with their ground state (20 atoms, 54 k-points, further k-points of its own for the field's response): 33 s on 16 vCPUs (AMD EPYC).", "pydefect, finite-size charge corrections, 37 runs: 2 to 5 s each on 4 vCPUs, summing to 95 s.", "Its runs, timed or not, include those on the perfect crystal, and the semilocal search for the defect's structures."]}}